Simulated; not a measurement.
{"formula": "Mg3BN3", "space_group": "P6_3/mmc", "property": "point defect", "of": {"defect": "Li on Mg's site", "site": ["Mg", "4f", "1/3", "2/3", 0.1227]}, "method": {"name": "r²SCAN supercell at one k-point, searched from several starting structures in PBEsol, corrected for its size, and set against HSE06's band edges", "program": "VASP 6.6.1, with our DFT code for the band edges and the permittivity, and pydefect 0.10.1 for the correction", "known_error": "Twenty-four acceptors' levels were 0.26 eV from measured ones on average, and mostly too deep, and localised holes were up to 0.8 eV too deep; formation energies were 0.5 eV off for Schottky and Frenkel pairs, nearly all in halides, and a like calculation of neutral oxygen vacancies was 0.8 eV off."}, "notes": ["The remaining notes are on the crystal's structure and ground state.", "The gap in r²SCAN is typically 20 to 30% too narrow, by our tests."], "caution": "Some of these results are doubtful; see the notes after them.", "structure": {"cell": {"a": 3.535, "c": 16.006}, "sites": [["Mg", "2b", 0, 0, 0.25], ["Mg", "4f", "1/3", "2/3", 0.1227], ["B", "2a", 0, 0, 0], ["N", "2c", "1/3", "2/3", 0.25], ["N", "4e", 0, 0, 0.0837]], "relaxed_in": "r²SCAN", "starting_structure": "a measured one from the Crystallography Open Database"}, "values": {"host_band_gap_eV": 2.53, "stable_charges": [0, -1], "further_charges_may_be_stable": true, "transition_levels": [{"charges": "0/-1", "above_valence_band_eV": 1.14, "below_conduction_band_eV": 1.39, "kind": "hole localised at the defect"}], "formation_energy_with_fermi_level_at_valence_band_top_eV": {"0": 1.36, "-1": 2.5}, "formation_energy_with_fermi_level_in_mid_gap_eV": 1.23, "growth_for_these_energies": {"favours_the_defect": "most", "chemical_potentials_from_elements_at_0_K_eV": {"Li": -0.74, "Mg": -0.85}, "in_equilibrium_with": ["the phases into which the crystal would decompose, in its place", "N₂ gas at 1000 K and 1 bar", "solid Mg₃N₂ from the Materials Project", "solid LiMgBN₂ from the Materials Project"]}, "unpaired_electrons": {"0": 1, "-1": 0}, "capture_of_a_carrier": {"charge_before": 0, "captures": "electron", "zero_phonon_line_eV": 1.39, "relaxation_energy_eV": 0.53, "mean_phonon_energy_meV": 75, "huang_rhys_factor": 7.1, "classical_barrier_to_nonradiative_capture_eV": 0.35, "emission_peak_if_radiative_eV": 0.86, "emission_width_at_300_K_eV": 0.5}}, "ground_state": {"method": "r²SCAN", "program": "our DFT code", "energy_above_hull_meV_per_atom": 16, "magnetic_order": "none"}, "notes_on_the_results": {"notes": ["Charges from +1 to −1 were calculated, in a supercell of 126 atoms whose images lie 10.6 Å apart. There, at one mean-value k-point, away from Γ, VASP relaxed eight defect structures with PBEsol, and then, with r²SCAN, the best at each charge that the defect held. A relaxation stops, often at its first step in the second functional, once it is predicted to gain under 4 meV more in the first or 8 meV in the second, and that gain is counted. One that runs out of steps may have up to 50 meV left. The size correction (after Kumagai and Oba) uses a static permittivity of 6.3 to 13.6 by axis. Of two sites it is on the one that is lowest at a charge of −1, by 0.87 eV in PBEsol. Its other charges were started only there, and on another site its levels may differ.", "Aligned by the mean electrostatic potential, HSE06's valence-band top lies 0.60 eV below r²SCAN's, and its conduction-band bottom 0.15 eV above r²SCAN's, whose gap is 1.78 eV with the supercell's settings. Unless it is said below, a deep level stays put while those edges move, so its depth changes by that edge's shift.", "At the level (0/−1) the hole is localised on a single N (one with 1 Li and 4 Mg neighbours). Its energy is taken from the orbital that it empties, in the distorted cell with that orbital filled, since r²SCAN would spread it out, and moves with the valence-band top from r²SCAN to HSE06. It isn't known whether the defect can turn positive, since no starting structure put a second hole into the first one's distortion.", "At a charge of −1, it has 4 N at 2.09 to 2.19 Å, where Mg had 4 N at 2.04 to 2.13 Å. At a charge of 0 the defect has the localised hole. 57% of its orbital is on one N, with 20% in all on two more N nearby. The first N's 4 bonds to Mg, of 2.00 Å, lengthen by between 0.04 and 0.09 Å, and its bond to Li, of 2.09 Å, lengthens by 0.07 Å.", "These energies put the crystal 16 meV per atom above its competing phases of other formulas, which is within the functional's error, so it is taken as level with them, which narrows the chemical potentials' range or fixes them.", "At a charge of 0 the defect can capture an electron from the conduction-band bottom, which frees 1.39 eV. The atoms then move, by 1.3 amu^½ Å in mass-weighted distance, and give 0.53 eV to phonons, so the emission peaks at 0.86 eV. Of that relaxation, 0.18 eV is the correction for the cell's size, mostly for the ions' polarisation beyond it. The motion and its forces are only those within the cell. By the forces that set off that motion, the phonons' mean energy is 75 meV, and so the Huang–Rhys factor is 7.1. That makes the band 0.47 eV wide at half its height in the cold, and 0.50 eV at 300 K. The two states' parabolas cross 0.35 eV up, which is the classical barrier to capture without light. Any error in HSE06's gap passes into these energies. Stiff modes rule the phonons' mean energy, so the Huang–Rhys factor is a lower bound. In our tests in GaN, this method's emission peaks were 0.15 to 0.9 eV too low.", "These further numbers aren't settled. A state at a charge of +1 isn't counted, since this method can't put a further, loosely held hole on the same footing as the trapped first one. If it is counted, then by r²SCAN's own states, at +1, 0 and −1, without the trapped one, (+1/0) lies 0.20 eV above the valence-band top.", "By this method a hole also traps itself in the perfect crystal, by perhaps 0.23 eV, so no more than the rest of its depth binds it to the defect.", "N₂ is taken as no richer than at 1000 K and 1 bar, and all else is at 0 K. With the Fermi level less than 0.03 eV below the conduction-band bottom its energy is below zero, so it would form until it had pushed the Fermi level back.", "Only the nearest neighbours are listed, so longer bonds may be left out. HSE06 often makes so wide a gap too narrow, by a few tenths of an eV or, in the widest, by over 2 eV, so levels may lie further from one edge or both than is given, and one just inside the true gap may be missed. The edges' error also passes into the formation energies of charged states, and of those with a shallow or localised carrier.", "The remaining notes are on the crystal's structure and ground state.", "Only estimates put some other structures of this formula higher, so one may still be lower. They rest partly on a stored DFT result in our DFT code's r²SCAN+rVV10, shifted by a fit to the scale of our DFT code's r²SCAN, and partly on a structure that a learned potential relaxed, and DFT didn't."]}, "run_times": {"this_property": ["Our DFT code, r²SCAN single point (14 atoms, 98 k-points): 6 s on 4 vCPUs (AMD EPYC).", "Our DFT code, HSE06 single point (14 atoms, 98 k-points): 17 s on 16 vCPUs (AMD EPYC).", "Our DFT code, r²SCAN single point with band energies (14 atoms, 128 k-points, bands at 4 k-points): 8 s on 4 vCPUs (AMD EPYC).", "Our DFT code, r²SCAN DFPT Γ-point phonons, permittivity and Born charges with their ground state (14 atoms, 128 k-points, further k-points of its own for the field's response): 18 s on 16 vCPUs (AMD EPYC).", "pydefect, finite-size charge corrections, 13 runs: 2 to 7 s each on 4 vCPUs (AMD EPYC), summing to 52 s.", "Its runs, timed or not, include those on the perfect crystal, and any on an element, but not those behind its hull of competing phases."]}}